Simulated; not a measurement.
{"title": "H• breaking the Si–Ge dimer bond of (*Ge)₂(*GeF)SiF, from the Si side, on Si₀.₅Ge₀.₅(100)-(2×1), with one F on each dimer atom, at site 4", "sort": "a radical's attack on a dimer bond", "process": "chemical etching, by neutral molecules or atoms in a vacuum, with no ions, light or solvent", "equation": "(*Ge)₂(*GeF)SiF + H(g) → (*Ge)₂SiHF + *GeF•", "notation": "A star marks an atom that is bound to the rest of the solid, a dot a dangling bond, and (g) one molecule or atom in the gas.", "surface": "Si₀.₅Ge₀.₅(100)-(2×1), with one F on each dimer atom. It was made from the H-ended face, with F in place of each H.", "molecules": ["H, hydrogen atom"], "series": [{"series": "A radical breaks one of a surface atom's bonds (the surface: Si₀.₅Ge₀.₅(100)-(2×1), with one F on each dimer atom; the site: 4; the bond: to *GeF (a dimer bond); the atom's end groups: F; the atom's bonds to the solid: 3; the atom that the radical attacks: the reacting one)", "what_changes": "the etchant", "here": "H"}, {"series": "A radical breaks one of a surface atom's bonds (the etchant: H; the surface: Si₀.₅Ge₀.₅(100)-(2×1), with one F on each dimer atom; the site: 4; the atom's end groups: F; the atom's bonds to the solid: 3; the atom that the radical attacks: the reacting one; the kind of bond: one to the solid)", "what_changes": "the bond", "here": "to *GeF (a dimer bond)"}, {"series": "A radical breaks one of a surface atom's bonds (the etchant: H; the atom's end groups: F; the atom's bonds to the solid: 3; the atom that the radical attacks: the reacting one; the kind of bond: one to the solid)", "what_changes": "the surface and its site, and where an atom has unlike bonds the one that breaks", "here": "Si₀.₅Ge₀.₅(100)-(2×1), with one F on each dimer atom; site 4; (*Ge)₂(*GeF)SiF; bond to *GeF (a dimer bond)"}, {"series": "A radical breaks one of a surface atom's bonds (the etchant: H; the surface: Si₀.₅Ge₀.₅(100)-(2×1), with one F on each dimer atom; the site: 4; the atom's end groups at first: F; the atom that the radical attacks: the reacting one; the kind of bond: one to the solid; the earlier steps' gas: F₂)", "what_changes": "the number of earlier steps on that atom, and where an atom has unlike bonds the one that breaks", "here": "0, (*Ge)₂(*GeF)SiF, bond to *GeF (a dimer bond)"}, {"series": "A radical breaks one of a surface atom's bonds (the etchant: H; the surface: Si₀.₅Ge₀.₅(100)-(2×1), with one X on each dimer atom; the site: atom 53, (*Ge)₂(*GeX)SiX; the bond: to *GeX (a dimer bond); the atom's end groups: X; the atom's bonds to the solid: 3; the atom that the radical attacks: the reacting one)", "what_changes": "the halogen X", "here": "F"}], "method": {"slab": "The slab was cut from the bulk crystal, with 7 atomic layers and an H-capped back. The lowest 2 layers and their H are held. For this record DFT relaxed all but the 32 held atoms of the slab's 80 (Ge₂₈Si₂₈H₁₆F₈), in a periodic cell of 11.07 by 11.07 Å at 90° (1.22 nm²) that is 25 Å high.", "dft": "Plane-wave PAW DFT, with a cutoff of 570 eV (around which the plane waves fade out), a 2×2 mesh of k-points shifted from Γ by 0.5 and 0.5 of a step, Gaussian smearing of 0.01 eV and a dipole correction. Each gas is one molecule in a box, at the same cutoff. Structures were converged on r²SCAN+rVV10's own forces, to 0.03 eV/Å unless a doubt says otherwise, by our optimiser, in which a learned potential only chooses the next point. Each energy is then a single point with a search for lower electronic states, magnetic ones included. The values in HSE06-D3(BJ), rev-vdW-DF2 and RPBE are such single points on r²SCAN+rVV10's structures, and not those methods' own minima or saddles. RPBE has no dispersion term, so can put a state that dispersion binds, as it does a large adsorbed molecule, far too high.", "search": "Paths were searched with the potential PET-MAD (PET-MAD-S 1.6, learned from r²SCAN without spin), with D3(BJ) added. From 1 choice of reacting atoms it relaxed 96 poses with the bonds half made, tried to climb from 3 of them to saddles, and drove the bonds from 10 other starts, and found 4 paths, repeats included. The lowest paths, if any, were then tried in DFT. A lower path, or another reaction altogether, may exist. Any barrier between the gas and the path's start wasn't searched for in DFT. Beside those counts, a second search from 23 new starts, with another learned potential, offered DFT no further path. Paths that begin after some other reaction were refused. The lowest product was also sought by a second search, from new starts. Products with no other broken bond were also sought from every side of the bond. The searches for paths gave DFT none of this step. In a further try DFT led the etchant to the bond along 5 open lines, which PET-MAD had helped to choose. On a line, one of the etchant's atoms was held near points 0.2 Å apart while the rest relaxed roughly, and was then let go. Saddles were sought freely from the humps of any line that ended as asked. Of 5 starts, 4 gave the step's new bonds with no other change, and 1 took the etchant to another atom or bond. The path that is given came from that try.", "clusters": "A value “on a cluster” is the slab's in HSE06-D3(BJ), plus the named method's less HSE06-D3(BJ)'s on H13F2Ge5Si4, which is cut from each structure around the reacting atoms, with H on its 12 cut bonds. A gas is its own cluster. Those runs are the DFT code's, all-electron and scalar-relativistic, with the functionals in x2c-TZVPPall with added diffuse functions, and with no counterpoise correction. Whatever the cluster leaves out, such as most of a molecule's binding by dispersion, stays the hybrid's. As a test of the cut, the change from r²SCAN+rVV10 to HSE06-D3(BJ) in the reaction energy differs by 0.04 eV between cluster and slab, or 2% of that value.", "zero_point_terms": "They are harmonic, from the vibrations of 9 atoms at and around the reacting bonds, with all the others held.", "warnings": "The optimiser's points go through the program's interface for dynamics, which can warn of a trajectory's energy whenever the search jumps to an unrelated structure. A real change of electronic state at a given structure shows against its single point, and is then listed as a doubt."}, "known_errors": ["For five abstractions of H from silanes and germane by H or Br atoms in the gas, whose measured activation energies are 0.03 to 0.22 eV, r²SCAN+rVV10 and HSE06-D3(BJ) gave no barrier, and CCSD(T) on r²SCAN+rVV10's paths was 67% too low, so all missed our mark. The highest step of one atom's removal didn't predict the measured activation energies of eight whole etches of Si and SiO₂, and missed our mark. Three of those, all by halogens or their atoms, had a stage for which no path to a stable product was found, and the other five were off by 0.8 eV on average (about 80%).", "In a random 44 steps with a whole barrier, a harder search from another seed moved that by a mean 0.04 eV (3%), and lowered no highest saddle by over 0.05 eV, but in two it found only a barrier 0.3 or 0.5 eV (5 or 48%) higher. Of eight with a partial or stray path, it lowered one by 1.05 eV (75% of those barriers' mean). Of 11 with no barrier, it gave a saddle in one. ", "Energies are electronic ones, extrapolated to no smearing, with no zero-point, thermal or entropy terms and no spin–orbit coupling. They hold for this slab and coverage, and the slab's size wasn't varied for this case."], "doubts": ["Semilocal DFT spreads an unpaired electron too widely, which usually lowers a radical's barriers, and can remove them.", "The alloy is one random arrangement, with each layer half Ge and every dimer Si–Ge, whereas Ge gathers at a real face."], "reacting_bonds": {"mechanism_searched": "The radical binds to the reacting Si atom, and the bond parts. An attack on the bond's other atom is another step.", "site_and_mechanism": "directly", "bonds_to_form": ["Si53–H81"], "bonds_to_break": ["Si53–Ge50"]}, "outcome": "No barrier was found along this path. DFT followed it to the reacted state. It starts 0.03 eV below the reactants apart, with the gas's nearest atom 2.6 Å from one of the surface's. The etchant was led in along one line, and was let go 1.9 Å from the atom at which it was aimed. From any point to a later one the energy rose by no more than 0.02 eV. A free etchant may well be drawn to another atom first.", "values": [{"quantity": "barrier from the path's start to its end", "definition": "No saddle was found, in r²SCAN+rVV10. The other methods didn't test that.", "eV": {"r²SCAN+rVV10": 0.0}}, {"quantity": "reaction energy", "definition": "The energy of the path's end less that of the reactants apart. It's negative where the step releases energy. The product is the minimum in which this path ends, and may not be the lowest.", "eV": {"r²SCAN+rVV10": -1.86, "HSE06-D3(BJ)": -1.71, "rev-vdW-DF2": -1.95, "RPBE": -1.51, "ωB97M-V on a cluster": -1.87}, "agreement": "The slab's 3 methods with dispersion agree on the sign, and span 0.24 eV, or 13% of r²SCAN+rVV10's value. RPBE, without dispersion, has the same sign as r²SCAN+rVV10.", "zero_point_term_to_add_eV": {"r²SCAN+rVV10": 0.2}}], "notes": ["A separate search over sites and conformers found no product of this equation alone that lies more than 0.05 eV below this path's."], "states": {"about": "All of these are r²SCAN+rVV10's, unless a key names another method. An atom's number is its place in the cell, and a bonded neighbour is any atom within about 1.3 times the sum of the covalent radii, which at a saddle can be a mere contact. Energies count from the surface before the step, with any arriving gas far away. Stiff vibrations are the harmonic ones above 1300 cm⁻¹, of the atoms around the reacting bonds alone. Bader's charges are left out where their basins were doubtful, and on a slab with covalent bonds between like atoms, where their signs can mislead. Löwdin's are on another scale, and are too positive by the electrons that their orbitals miss, as their mean shows. Atoms' moments are Hirshfeld's. A slab's gap and edges are those of the whole thin slab at its k-points, surface states and underside included, so they aren't the material's own. Those points omit Γ, so they can overstate even the slab's gap, and serve only to compare states. The dipole is the whole cell's, and is positive where its positive end is on top.", "in_order": [{"state": "the surface before the step", "is": "a minimum", "lengths_Å": {"Si53–Ge50": 2.46}, "bonded_neighbours_Å": {"Ge50": "F74 1.74, Si47 2.40, Si42 2.41, Si53 2.46", "Si53": "F77 1.59, Ge46 2.38, Ge45 2.39, Ge50 2.46"}, "loewdin_charges_e": {"Ge50": 0.53, "Si53": 0.78, "mean of all atoms": 0.04}, "gap_eV": {"r²SCAN+rVV10": 1.4, "HSE06-D3(BJ)": 1.82}, "band_edges_from_the_vacuum_eV": {"r²SCAN+rVV10": {"highest_filled": -7.02, "lowest_empty": -5.61}, "HSE06-D3(BJ)": {"highest_filled": -7.36, "lowest_empty": -5.54}}, "dipole_e_Å": -1.38}, {"state": "the arriving gas", "is": "an atom of H", "bonded_neighbours_Å": {"H81": "none"}, "loewdin_charges_e": {"H81": 0.0, "mean of all atoms": 0.0}, "moments_muB": {"molecule": 1.0, "H81": 1.0}}, {"state": "the path's start", "is": "no minimum, but the outer end of the line along which the etchant was led", "energy_eV": -0.03, "lengths_Å": {"Si53–H81": 4.11, "Si53–Ge50": 2.46}}, {"state": "the path's end", "is": "a minimum", "energy_eV": -1.86, "lengths_Å": {"Si53–H81": 1.48, "Si53–Ge50": 4.06}, "stiff_vibrations_per_cm": [2207], "bonded_neighbours_Å": {"Ge50": "F74 1.79, Si47 2.42, Si42 2.43", "Si53": "H81 1.48, F77 1.61, Ge46 2.37, Ge45 2.38", "H81": "Si53 1.48"}, "loewdin_charges_e": {"Ge50": 0.56, "Si53": 0.87, "H81": -0.05, "mean of all atoms": 0.04}, "moments_muB": {"cell": -1.0, "Ge50": -0.53}, "gap_eV": {"r²SCAN+rVV10": 1.0, "HSE06-D3(BJ)": 1.42}, "dipole_e_Å": -1.13}]}, "structures": {"about": "Positions in Å of the reacting groups and the atoms that hold them, with the vacuum along +z. The minima and saddles are r²SCAN+rVV10's. The slab is periodic in its plane, so two bonded atoms may be printed a cell apart.", "the path's start": "Si42 6.96 6.85 13.84; Ge45 9.67 4.22 13.86; Ge46 12.37 6.95 13.94; Si47 9.76 9.64 13.92; Ge50 8.81 7.77 15.08; Si53 10.54 6.03 15.15; F74 8.31 8.20 16.69; F77 10.88 5.62 16.65; H81 12.22 4.23 18.45", "the path's end": "Si42 6.94 6.85 13.83; Ge45 9.69 4.19 13.84; Ge46 12.39 6.93 13.93; Si47 9.76 9.67 13.90; Ge50 8.22 8.37 15.24; Si53 11.07 5.48 15.27; F74 6.94 9.61 15.45; F77 10.13 6.34 16.25; H81 11.94 4.60 16.10"}, "run_times": ["r²SCAN+rVV10 relaxation, with the learned potential PET-MAD choosing the steps, 7 runs (80 to 81 atoms): 42 to 1,063 s each on 16 vCPUs (AMD EPYC, Intel Xeon, Intel Xeon 6975P-C).", "r²SCAN+rVV10 single point, with a search for lower electronic states, 11 runs (80 to 81 atoms): 64 to 626 s each on 16 vCPUs (AMD EPYC, AMD EPYC 9755, AMD EPYC 9R45, Intel Xeon, Intel Xeon 6975P-C).", "search for the step's paths with the learned potential PET-MAD and D3(BJ), 2 runs (81 atoms): 405 to 876 s each on 16 vCPUs (AMD EPYC).", "starts for a second search with the learned potential PET-MAD and D3(BJ), 2 runs (81 atoms): 84 to 113 s each on 8 vCPUs (Intel Xeon).", "searches for saddles and their ends with a learned potential, and not DFT, 2 runs (81 atoms): 38 to 101 s each on one shared H100.", "r²SCAN+rVV10 relaxation of a molecule in the DFT code, with the learned potential PET-MAD choosing the steps (1 atoms): 28 s on 8 vCPUs (AMD EPYC).", "r²SCAN+rVV10 single point of a molecule in the DFT code, with a search for lower electronic states (1 atoms): 33 s on 8 vCPUs (AMD EPYC).", "r²SCAN+rVV10 search for saddles and their ends in the DFT code, with the learned potential PET-MAD choosing the steps, 2 runs (81 atoms): 2,996 to 19,869 s each on 16 vCPUs (Intel Xeon).", "search for the lowest product with the learned potential PET-MAD and D3(BJ) (81 atoms): 185 s on 16 vCPUs (AMD EPYC).", "rev-vdW-DF2 single point of a molecule in the DFT code, with a search for lower electronic states (1 atoms): 14 s on 8 vCPUs (AMD EPYC).", "RPBE single point of a molecule in the DFT code, with a search for lower electronic states (1 atoms): 9 s on 8 vCPUs (AMD EPYC).", "HSE06-D3(BJ) single point of a molecule in the DFT code, with a search for lower electronic states (1 atoms): 10 s on 8 vCPUs (AMD EPYC).", "rev-vdW-DF2 single point, with a search for lower electronic states, 4 runs (80 to 81 atoms): 61 to 258 s each on 16 vCPUs (AMD EPYC).", "RPBE single point, with a search for lower electronic states, 4 runs (80 to 81 atoms): 67 to 256 s each on 16 vCPUs (AMD EPYC, Intel Xeon).", "HSE06-D3(BJ) single point, with a search for lower electronic states (80 atoms): 24 s on one H200.", "HSE06-D3(BJ) single point, with a search for lower electronic states, 3 runs (81 atoms): 864 to 1,411 s each on 16 vCPUs (AMD EPYC 9755, Intel Xeon).", "r²SCAN+rVV10 force constants by finite differences in the DFT code, 5 runs (80 to 81 atoms): 299 to 3,932 s each on 16 vCPUs (AMD EPYC, AMD EPYC 9755, Intel Xeon).", "r²SCAN+rVV10 force constants by finite differences in the DFT code (1 atoms): 32 s on 8 vCPUs (AMD EPYC).", "single points of a molecule or a capped cluster in HSE06-D3(BJ), ωB97M-V, r²SCAN+rVV10, in a triple-zeta basis, in the DFT code, 5 runs (1 to 26 atoms): 4 to 135 s each on 8 vCPUs (AMD EPYC, Intel Xeon).", "search for open lines to the bond with the learned potential PET-MAD and D3(BJ) (81 atoms): 227 s on 16 vCPUs (AMD EPYC).", "r²SCAN+rVV10 search for a direct attack in the DFT code, with the learned potential PET-MAD choosing the steps, 5 runs (81 atoms): 980 to 2,312 s each on 16 vCPUs (AMD EPYC, Intel Xeon).", "first guesses at the step's saddles with the learned potential PET-MAD and D3(BJ) (81 atoms): 214 s on 16 vCPUs (AMD EPYC).", "relaxations with a learned potential, and not DFT (81 atoms): 16 s on one shared H100.", "checks of the proposed structures with the learned potential PET-MAD and D3(BJ) (81 atoms): 15 s on 8 vCPUs (AMD EPYC).", "search for an intact product with the learned potential PET-MAD and D3(BJ) (81 atoms): 192 s on 16 vCPUs (Intel Xeon)."]}